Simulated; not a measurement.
{"formula": "Ni15SnGe4", "space_group": "P4/mmm", "property": "relaxed structure and formation energy", "method": {"name": "r²SCAN", "program": "dft", "known_error": "On alloys and other crystals with few anions or none in our tests, it missed measured formation enthalpies by 0.05 eV per atom and volumes by 1.5% on average. Its competing phases and elements may have used any of our builds. Put on one zero, their energies agreed within 0.13 meV per atom in nine of ten, but about one magnetic run in fifty ended in another state."}, "notes": ["A learned potential took the relaxation's first steps, and DFT finished it. No distortion of lower symmetry was looked for, except any that an order of spins or orbitals brings, so the crystal may be unstable against one.", "The values with spin–orbit coupling rest on a further run, with no atom moved and the spins started along c. All the others leave it out.", "The hull is built from a list of measured and predicted phases of these elements, in the same method. Most of those were relaxed by a learned potential and then loosely by DFT, which in a few left the potential's cell as it was.", "In our tests the cohesive energies of 22 transition metals missed by 0.4 eV per atom on average, and a compound carries its elements' errors in proportion.", "The states at the Fermi level are averaged over about 0.1 eV.", "A label such as Ni1 counts that element's sites, in the structure's order.", "The formation energy is relative to ferromagnetic fcc Ni, grey Sn and diamond Ge.", "Our list of phases has no other structure of this formula, so none was compared.", "r²SCAN puts grey tin, the reference for Sn, about 0.1 eV per atom too far below white tin, the metal (against the real difference in Mehl et al., arXiv:2010.07168). So a metal's formation energy can be about 0.1 eV too high for each Sn atom, as our fit to measured intermetallics also finds, with a wide scatter. That changes its energy above the hull only where elemental Sn is a competing phase."], "caution": "Some of these results are doubtful; see the notes after them.", "structure": {"cell": {"a": 3.57, "c": 17.775}, "sites": [["Ni", "1a", 0, 0, 0], ["Ni", "2e", 0, 0.5, 0.5], ["Ni", "2g", 0, 0, 0.2056], ["Ni", "2g", 0, 0, 0.4018], ["Ni", "4i", 0, 0.5, 0.108], ["Ni", "4i", 0, 0.5, 0.3036], ["Sn", "1c", 0.5, 0.5, 0], ["Ge", "2h", 0.5, 0.5, 0.205], ["Ge", "2h", 0.5, 0.5, 0.4017]], "relaxed_in": "r²SCAN", "before_relaxation": {"source": "a calculated one from the Alexandria database", "space_group": "P4/mmm", "cell": {"a": 3.613, "c": 17.997}, "sites": [["Ni", "1a", 0, 0, 0], ["Ni", "2e", 0, 0.5, 0.5], ["Ni", "2g", 0, 0, 0.2055], ["Ni", "2g", 0, 0, 0.4017], ["Ni", "4i", 0, 0.5, 0.1079], ["Ni", "4i", 0, 0.5, 0.3035], ["Sn", "1c", 0.5, 0.5, 0], ["Ge", "2h", 0.5, 0.5, 0.2049], ["Ge", "2h", 0.5, 0.5, 0.4017]]}}, "values": {"formation_energy_eV_per_atom": -0.216, "energy_above_hull_meV_per_atom": 7, "cohesive_energy_eV_per_atom": 4.64, "band_gap_eV": 0.0, "states_at_fermi_level_per_eV_per_atom": 0.46, "unenhanced_sommerfeld_coefficient_mJ_per_K2_per_mol_of_atoms": 1.08, "density_g_per_cm3": 9.45, "volume_Å3_per_atom": 11.33, "magnetic_order": "ferromagnetic", "kind_of_order_is_decided_in_this_method": false, "net_moment_μB_per_formula_unit": 0.64, "formation_energy_with_spin_orbit_eV_per_atom": -0.216, "band_gap_with_spin_orbit_eV": 0.0, "states_at_fermi_level_with_spin_orbit_per_eV_per_atom": 0.47, "dimensions_of_bonding": 3, "is_polar": false, "nearest_neighbours_Å": {"Ni–Ge": 2.48, "Ni–Ni": 2.49, "Ni–Sn": 2.52}, "neighbours": {"Ni1": "4 Sn at 2.52 Å and 8 Ni at 2.62 Å [cuboctahedron]", "Ni2, Ni3, Ni4 and Ni6": "8 Ni at 2.49 to 2.52 Å and 4 Ge at 2.50 to 2.52 Å [cuboctahedron]", "Ni5": "2 Ge at 2.48 Å, 8 Ni (2 at 2.49, 4 at 2.52 and 2 at 2.62 Å) and 2 Sn at 2.62 Å [cuboctahedron]", "Sn": "12 Ni (4 at 2.52 and 8 at 2.62 Å) [cuboctahedron]", "Ge1 and Ge2": "12 Ni at 2.48 to 2.52 Å [cuboctahedron]"}, "shortest_distances_of_other_pairs_Å": {"Ge–Ge": 3.5, "Sn–Sn": 3.57, "Sn–Ge": 3.64}, "lowest_mixture_of_other_formulas": [{"formula": "Ni3Ge", "space_group": "Pm-3m", "share_of_atoms": 0.8, "formation_energy_eV_per_atom": -0.244, "structure_is_from": "the Materials Project"}, {"formula": "Ni3Sn2", "space_group": "Pnma", "share_of_atoms": 0.125, "formation_energy_eV_per_atom": -0.215, "structure_is_from": "the Materials Project"}, {"formula": "Ni", "share_of_atoms": 0.075}], "energy_above_that_mixture_meV_per_atom": 7}, "notes_on_the_results": {"notes": ["The relaxed crystal is itself among the listed phases, one from Alexandria.", "The magnetic order is undecided, since the lowest states are too close to rank with confidence. DFT often gives a metal weak moments that the real one lacks, so this one's may not be real."]}, "run_times": {"relaxation_and_ground_state": ["The learned potential PET-OMat, first guess at the structure, which DFT may not use (20 atoms): 9 s on 4 vCPUs (Intel Xeon).", "r²SCAN single point, 10 runs (20 atoms): from 24 s (144 k-points, light settings) to 63 s (144 k-points, spin-polarised, light settings) on 4 vCPUs (Intel Xeon), summing to 8.3 min.", "r²SCAN single point, 5 runs (20 atoms): from 30 s (1,014 k-points) to 2.1 min (1,014 k-points, spin-polarised) on 16 vCPUs (Intel Xeon), summing to 5.2 min.", "r²SCAN relaxation (20 atoms, 256 k-points, spin-polarised, 6 steps): 49 s on 16 vCPUs (Intel Xeon).", "r²SCAN single point with band energies (20 atoms, 1,014 k-points, bands at 124 k-points, spin-polarised): 4.2 min on 16 vCPUs (Intel Xeon).", "r²SCAN single point with density of states (20 atoms, 98 k-points, 784-point k-mesh for the density of states, spin-polarised): 54 s on 16 vCPUs (Intel Xeon).", "r²SCAN+SOC single point with density of states (20 atoms, 98 k-points, 784-point k-mesh for the density of states): 2.4 min on 16 vCPUs (Intel Xeon).", "Together these used 4.2 vCPU-hours."]}}